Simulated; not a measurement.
{"formula": "NiIrVS4", "space_group": "Imma", "property": "Bader charges", "method": {"name": "r²SCAN, with Bader's analysis of the density", "program": "our DFT code", "known_error": "In our tests on over 100 crystals, our DFT code's and VASP's mean charges of an element differed by 0.01 e in the median, and by about 0.3 e at most, in perchlorates, where our DFT code's match a calculation with all the electrons."}, "notes": ["Sites are numbered by element in the order of the structure's list, and are given only where an element's atoms differ by 0.05 e or more.", "A Bader charge is not an oxidation state: in a salt it's usually smaller, and in an alloy it also counts how the atoms share the space.", "Our own script averages the atoms' charges, and gives any maximum of the density on a bond between two like atoms of a non-metal or metalloid to those atoms.", "Electrons between the atoms, as in an electride, count as an atom's unless the density has a maximum there.", "The values leave out spin–orbit coupling.", "The remaining notes are on the crystal's structure and ground state.", "Without a U, r²SCAN can turn an insulating sulfide or selenide with moments into a metal, as r²SCAN did GaV₄S₈ in our tests, though most such metals had no gap in HSE06 either.", "r²SCAN can give a metal moments that are too large, or that the real one lacks, and can choose the wrong order."], "structure": {"cell": {"a": 6.699, "b": 7.196, "c": 9.661}, "sites": [["Ni", "4e", 0, 0.25, 0.6355], ["Ir", "4a", 0, 0, 0], ["V", "4c", 0.25, 0.25, 0.25], ["S", "8h", 0, 0.0129, 0.2466], ["S", "8i", 0.2343, 0.25, 0.0002]], "relaxed_in": "r²SCAN", "starting_structure": "a calculated one from the Alexandria database"}, "values": {"mean_charges_e": {"Ni": 0.65, "Ir": 0.61, "V": 1.52, "S": -0.7}, "charges_of_unlike_sites_e": {"S1": -0.79, "S2": -0.61}, "mean_basin_volumes_Å3": {"Ni": 12.8, "Ir": 15.4, "V": 9.3, "S": 19.7}}, "ground_state": {"method": "r²SCAN", "program": "our DFT code", "energy_above_hull_meV_per_atom": 30, "magnetic_order": "ferrimagnetic"}, "run_times": {"this_property": ["Our DFT code, r²SCAN single point with Bader charges (14 atoms, 384 k-points, spin-polarised): 48 s on 16 vCPUs (AMD EPYC)."]}}